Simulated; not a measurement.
{"film": "amorphous sp²-bonded BN", "guest": "Be", "method": "Plane-wave PAW DFT in our DFT code, at Γ, in fixed periodic cells with one added atom of the guest. Many starts were proposed by a learned potential, and r²SCAN found every structure here, with a cutoff of 330 eV, coarse grids and a held total spin. Energies are single points at those structures, with a free spin and the program's search for lower electronic states, in r²SCAN, r²SCAN+rVV10 and PBEsol at 570 eV, and in HSE06 and DD-PBE0 at 510 eV. (The cutoffs are smooth, and the program's warnings quote their upper ends, 10% higher.) Another method may prefer another site, spin or path than r²SCAN's. DD-PBE0 is PBE0 with 1/ε∞ of exact exchange, here 0.27. A full shell with a wide gap was tested for a magnetic state only in r²SCAN. There is no spin–orbit coupling, and no thermal or zero-point term. A cell's highest filled and lowest empty Kohn–Sham levels are given where they lie at the guest, shifted for its images, which can put them outside the gap.", "cells": "The film is modelled by 5 periodic cells, with no surface, which were chosen from 12 for a low energy and a wide gap. Each was built from chosen groups, with no dangling bond, by Wooten, Winer and Weaire's bond switching on our own rough springs, at a chosen 2.1 g/cm³, so its chemistry is assumed, and a deposited film has more defects. The learned potential PET-MAD-S 1.6 then relaxed each, with or without a brief anneal, and kept whichever of 20 or more local disturbances lowered it, and r²SCAN+rVV10 relaxed it to zero stress. This record uses 3 of them.", "check_against_measurements": "We found no measured energy of solution or charge level to check these against. Ten ions' bonds in silica, two silicate glasses and As₂Se₃ were a mean of 3.7% from those in X-ray absorption, and mostly too long, which missed our mark of 3%. The measured ions have compensating charges nearby, which these lack, and six are in a glass of another composition.", "known_errors": "Cells scatter by a median 0.14 eV, and in 10 trials another seed's first search moved the stablest energy by a mean of 0.15 eV (each about 6% of a typical one), and at worst by 0.65 eV. In cells four times as large, 9 energies at charge +1 moved by a mean of 0.02 eV (about 1%), 16 at +2 by 0.10 eV (2%), and 10 at higher charges by 0.25 eV (5%), and at worst by 0.53 eV. About a tenth of charged sites have a potential that is centred away from the guest, and can be further off. VASP's r²SCAN, at the same structures, differed from 21 energies of solution by a mean of 0.04 eV (1.5%). A search twice as hard found a site over 0.1 eV lower for 16 of 81 charges, and ended that much higher for 3. Real films have rarer and deeper sites, and other defects, than a few small cells do, and their density may differ.", "film_alone": {"atoms_in_a_cell": {"B": 66, "N": 66}, "density_g_per_cm3": 2.14, "r²SCAN_permittivity_at_Γ_as_a_median_of_three_cells": {"static": 5.74, "optical": 3.69}, "gap_at_Γ_eV": {"r²SCAN": 2.53, "r²SCAN+rVV10": 2.5, "PBEsol": 1.99, "HSE06": 3.39, "DD-PBE0": 4.33}, "flaws_summed_over_these_cells": {"B with 4 bonds": 2}}, "definitions": "An energy of solution is that of moving one atom from its own crystal (hcp Be, relaxed in each semilocal method on a dense mesh), or from the vacuum, to the lowest site found in a cell. Any electrons go to or from the middle of that method's gap. A real contact sets another Fermi level, and each eV higher adds the charge × 1 eV, so a negative energy needn't mean that the metal dissolves. A charge is the whole cell's, and needn't be the guest's oxidation state. Its images are corrected by Kumagai and Oba's scheme. Charges from 0 to +2 were tried. A learned potential relaxed over 100 starts in a cell, in its voids and its bonds, and at each charge r²SCAN relaxed the lowest few and some others. The guest replaces no atom, so a slow reaction with the film could end lower. A charge has values only if r²SCAN leaves no loose electron, hole or spin in the film in at least half of the cells, though the film's own bonds may take up or give a pair of electrons. A level under 0 or over the gap lies in a band. Two of the film's atoms count as bonded up to 0.33 Å over their covalent radii's sum, unless both are Si, Ge, B or P and they share two or more N, O or C neighbours. A bond is listed as broken or made only if their distance also changes by over 0.5 Å, and a metal's contacts with metals, Si or Ge aren't listed.", "stablest_charge_at_mid-gap": {"r²SCAN": "0", "r²SCAN+rVV10": "0", "PBEsol": "0", "HSE06": "0", "DD-PBE0": "0"}, "its_mean_energy_of_solution_eV": {"from_its_crystal": {"r²SCAN": -1.93, "r²SCAN+rVV10": -1.98, "PBEsol": -2.09}, "from_the_free_atom": {"r²SCAN": -5.73, "r²SCAN+rVV10": -5.87, "PBEsol": -6.07, "HSE06": -5.74, "DD-PBE0": -5.74}}, "mean_charge_levels_over_the_valence_edge_eV": {"r²SCAN": {"+2/0": 0.36}, "r²SCAN+rVV10": {"+2/0": 0.35}, "PBEsol": {"+2/0": 0.14}, "HSE06": {"+2/0": 1.01}, "DD-PBE0": {"+2/0": 1.5}}, "methods_agree_on": {"the_stablest_charge": true, "the_sign_from_its_crystal": true, "the_sign_from_the_free_atom": true}, "by_charge": {"0": {"mean_from_its_crystal_eV": {"r²SCAN": -1.93, "r²SCAN+rVV10": -1.98, "PBEsol": -2.09}, "mean_from_the_free_atom_eV": {"r²SCAN": -5.73, "r²SCAN+rVV10": -5.87, "PBEsol": -6.07, "HSE06": -5.74, "DD-PBE0": -5.74}, "r²SCAN_lowest_sites": {"cell 1": {"from_its_crystal_eV": -1.13, "film's_bonds_changed": {"broken": {"B–N": 3}, "made": {"B–B": 1, "B–N": 3}}, "neighbours_Å": "N 1.61, N 1.65, N 1.77", "guest's_Bader_charge_e": 1.73, "cell's_moment_μB": 0, "atoms_within_3.6_Å_of_the_guest_xyz": "N -0.97 -1.28 -0.01; N 0.57 0.38 1.50; N -0.09 1.14 -1.35; B -2.30 -0.94 -0.19; B 1.19 1.70 1.41; B 0.13 -0.79 2.40; B -1.59 1.24 -1.55; B 0.20 2.56 -0.87; B -0.64 -2.63 0.34; N -2.56 0.15 -1.19; N 0.72 2.78 0.44; B 0.54 0.97 -2.76; N 0.57 -2.23 2.33; N 0.29 -3.31 -0.55; N -0.95 -0.65 3.33; N 0.87 -0.24 -3.42; B 1.11 -1.62 -3.00"}, "cell 2": {"from_its_crystal_eV": -1.22, "film's_bonds_changed": {"broken": {"B–N": 2}, "made": {"B–N": 4}}, "neighbours_Å": "N 1.62, N 1.67, N 1.71", "guest's_Bader_charge_e": 1.74, "cell's_moment_μB": 0, "atoms_within_3.6_Å_of_the_guest_xyz": "N -0.07 0.63 -1.50; N 0.75 -0.13 1.48; N -1.11 -1.27 -0.27; B -1.01 -0.79 -1.70; B -2.12 -0.95 0.78; B 2.19 -0.55 1.19; B -0.11 -1.35 2.16; B 0.73 -0.11 -2.48; B -0.52 -2.59 0.02; N 2.71 -0.30 -0.16; N -1.58 -0.78 2.09; N 0.18 -1.47 -2.36; B 0.40 0.79 2.66; B -0.57 1.92 -2.02; N -0.22 -2.70 1.43; N -1.99 1.95 -1.87; N -2.14 -0.48 -2.59; N -0.57 1.92 2.75; B 3.12 -1.31 -1.12; B 0.43 -2.85 -2.13"}, "cell 3": {"from_its_crystal_eV": -3.46, "film's_bonds_changed": {"broken": {"B–N": 3}, "made": {"B–B": 1, "B–N": 3}}, "neighbours_Å": "N 1.54, N 1.71, N 1.74, B 2.04", "guest's_Bader_charge_e": 1.73, "cell's_moment_μB": 0, "atoms_within_3.6_Å_of_the_guest_xyz": "N 1.24 0.85 0.34; N -0.10 -1.26 -1.15; N -1.06 -0.94 1.02; B -0.59 -1.95 0.03; B 2.27 0.33 1.17; B 1.11 2.35 0.53; B 1.07 -1.52 -2.07; B -2.60 -0.99 0.74; B -0.74 -1.17 -2.55; N -2.11 1.63 -1.27; B -1.01 -1.20 2.54; B -1.49 2.57 -0.34; N -0.09 3.02 -0.56; N 2.80 -1.07 1.41; B -3.19 0.69 -1.01; N -0.65 -3.37 0.12; N -3.43 0.08 0.31; N 0.82 2.69 2.04; B 2.03 -2.29 1.65; N 0.48 -1.06 -3.29; N 0.10 -0.77 3.41; B 0.43 2.92 -2.00"}}}, "+2": {"mean_from_its_crystal_eV": {"r²SCAN+rVV10": -0.19, "PBEsol": -0.38}, "mean_from_the_free_atom_eV": {"r²SCAN": -3.93, "r²SCAN+rVV10": -4.07, "PBEsol": -4.36, "HSE06": -4.36, "DD-PBE0": -4.41}, "r²SCAN_lowest_sites": {"cell 1": {"charge_correction_in_that_eV": 0.9, "film's_bonds_changed": {"broken": {"B–N": 2}, "made": {"B–N": 3}}, "neighbours_Å": "N 1.65, N 1.69, N 1.85, N 1.89, B 2.16", "guest's_Bader_charge_e": 1.74, "cell's_moment_μB": 0, "atoms_within_3.6_Å_of_the_guest_xyz": "N -1.10 -1.22 -0.16; N 1.49 -0.47 -0.65; N -0.25 0.73 1.68; N -0.66 1.69 -0.51; B -1.27 1.50 0.89; B 1.09 -0.87 -1.93; B -1.07 -2.10 0.96; B -1.06 -1.81 -1.45; B 0.90 1.69 1.76; N -0.24 -1.09 -2.43; B -0.47 -0.33 2.69; B 0.28 2.80 -0.26; B 2.86 -0.48 -0.31; N -0.88 -1.67 2.36; B -1.51 2.22 -1.60; N 2.30 1.41 1.85; N 0.53 3.00 1.21; N -2.60 1.90 1.20; N 2.52 2.29 -0.55"}, "cell 2": {"from_its_crystal_eV": 0.97, "charge_correction_in_that_eV": 1.03, "film's_bonds_changed": {"broken": {"B–N": 1}, "made": {"B–N": 3}}, "neighbours_Å": "N 1.60, N 1.66, N 1.75, B 1.94, B 2.06", "guest's_Bader_charge_e": 1.72, "cell's_moment_μB": 0, "atoms_within_3.6_Å_of_the_guest_xyz": "N 1.44 0.41 -0.57; N -1.04 -0.04 -1.29; N -0.68 -1.48 0.65; B -1.69 -0.91 -0.31; B 0.40 0.05 -2.01; B 2.40 -0.59 -0.12; B 0.52 -2.46 0.20; N 1.81 -1.96 -0.21; B 1.64 1.58 -1.49; N 0.64 1.43 -2.48; B -1.30 -1.61 2.15; B -1.65 0.22 -2.64; N 0.56 -1.11 -2.87; N -0.60 -0.69 3.06; N -3.11 -0.72 -0.14; B 1.06 1.62 2.95; B 0.82 -0.80 3.36"}, "cell 3": {"from_its_crystal_eV": -1.33, "charge_correction_in_that_eV": 1.05, "film's_bonds_changed": {"broken": {"B–N": 3}, "made": {"B–N": 5}}, "neighbours_Å": "N 1.53, N 1.72, N 1.73, B 2.03", "guest's_Bader_charge_e": 1.73, "cell's_moment_μB": 0, "atoms_within_3.6_Å_of_the_guest_xyz": "N 1.23 0.84 0.36; N -0.13 -1.25 -1.18; N -1.08 -0.92 0.99; B -0.59 -1.94 0.02; B 2.27 0.32 1.19; B 1.11 2.32 0.58; B 1.02 -1.55 -2.11; B -2.61 -0.98 0.67; B -0.80 -1.21 -2.55; B -1.05 -1.18 2.51; N -2.10 1.64 -1.33; B -1.52 2.60 -0.36; N -0.11 3.01 -0.55; N 2.80 -1.07 1.38; N -0.64 -3.35 0.11; B 2.03 -2.29 1.62; N -3.46 0.09 0.25; N 0.80 2.67 2.06; N 0.05 -0.79 3.39; B -3.25 0.73 -1.05; B 0.43 2.92 -1.95; N 0.38 -1.14 -3.33; N 2.29 -2.09 -1.82"}}}}, "charges_with_no_value": {"+1": "In r²SCAN much of the spin lies in the film, away from the guest, in most or all of the cells."}, "doubts": ["Some of these results are doubtful; see the notes after them."], "notes_on_the_results": {"doubts": ["No lower charge than the stablest was tried.", "At charge 0 in cell 1, the guest binds to or undoes a flaw of the cell's own (B with 4 bonds), which may hold some of the charge, and may be rarer in a real film.", "At charge 0 in cell 2, the film ends 1.04 eV lower in r²SCAN once the guest is taken out again, and that gain isn't counted.", "At charge 0, the cells' sites rank quite differently in PBEsol than in r²SCAN, so the mean there is probably too high, and its levels unsure.", "At charge +2 in cell 1, the film ends 1.11 eV lower in r²SCAN once the guest is taken out again, and that gain isn't counted.", "At charge +2 in cell 2, the film ends 2.75 eV lower in r²SCAN once the guest is taken out again, and that gain isn't counted.", "At charge +2 in cell 3, the film ends 1.78 eV lower in r²SCAN once the guest is taken out again, and that gain isn't counted."]}, "run_times": ["the guest's starting places, by geometry alone, 3 runs: 16 to 26 s each on 4 vCPUs (AMD EPYC 9755).", "relaxations with a learned potential, and not DFT, 18 runs (133 atoms): 7 to 25 s each on one shared H100.", "relaxations at each charge, in r²SCAN at the searches' cutoff, in our DFT code, 3 runs (133 atoms): 52 to 65 s each on one H100.", "single points in r²SCAN, then r²SCAN+rVV10, then PBEsol, with the search for lower states, in our DFT code, 9 runs (132 to 133 atoms): 33 to 118 s each on 8 vCPUs (AMD EPYC, AMD EPYC 9755).", "single points in HSE06, then DD-PBE0, with the search for lower states, in our DFT code, 3 runs (132 atoms): 12 to 15 s each on one H200.", "relaxations at each charge, in r²SCAN at the searches' cutoff, in our DFT code, 2 runs (133 atoms): 86 to 234 s each on 4 vCPUs (AMD EPYC 9755).", "relaxations of the film with the guest taken out, in r²SCAN at the searches' cutoff, in our DFT code, 3 runs (132 atoms): 371 to 658 s each on 4 vCPUs (AMD EPYC 9755).", "single points in r²SCAN, with the search for lower states, in our DFT code, 3 runs (132 atoms): 84 to 152 s each on 8 vCPUs (AMD EPYC 9755).", "single points in HSE06, then DD-PBE0, with the search for lower states, in our DFT code, 6 runs (133 atoms): 13 to 16 s each on one H100.", "the free atom in r²SCAN, in our DFT code (1 atoms): 161 s on 8 vCPUs (AMD EPYC).", "the free atom in r²SCAN+rVV10, in our DFT code (1 atoms): 165 s on 8 vCPUs (AMD EPYC).", "the free atom in PBEsol, in our DFT code (1 atoms): 28 s on 8 vCPUs (AMD EPYC).", "the free atom in HSE06, in our DFT code (1 atoms): 61 s on 8 vCPUs (AMD EPYC).", "the free atom in DD-PBE0, in our DFT code (1 atoms): 50 s on 8 vCPUs (AMD EPYC 9755).", "the guest's own crystal, relaxed in r²SCAN, in our DFT code (2 atoms): 19 s on 8 vCPUs (AMD EPYC).", "the guest's own crystal, relaxed in r²SCAN+rVV10, in our DFT code (2 atoms): 23 s on 8 vCPUs (AMD EPYC).", "the guest's own crystal, relaxed in PBEsol, in our DFT code (2 atoms): 16 s on 8 vCPUs (AMD EPYC)."]}